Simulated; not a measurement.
{"formula": "CH5S", "space_group": "Cc", "property": "orbital make-up of the electronic states", "method": {"name": "r²SCAN+rVV10, with Löwdin's projections of the states", "program": "our DFT code", "known_error": "In our tests on 61 crystals, our DFT code and VASP agreed within 0.05 eV on a centre and 1 point on a share nine times in ten, but another choice of orbitals often changes a share by 10 to 60% of itself, and typically moves a centre by 0.1 eV, or by 0.3 for an early metal's d and 0.7 for a metal's p."}, "notes": ["Our DFT code projects the states on free atoms' orbitals, made orthogonal by Löwdin's method, and our own script averages over energy, so counts and shares are approximate.", "A shell's centre is the mean energy of the middle 80% of its filled states, over all its element's atoms, and its marks are the means around their 10% and 90% points. Its count includes its share of the bonds, so a formally empty shell has one too.", "Energies are from the Fermi level, and states are counted down to −12 eV, or −17 for C 2p and S 3p. A shell may have gaps between its marks, so its centre is a mean and needn't be a level. Weight in a distant band can pull a mark far out, and the centre too.", "Densities of states are of both spins, and are converged to about 5%, except beside narrow peaks and in dips. Those at the Fermi level are averaged over about 0.1 eV, so beside a steep edge they take in its tail.", "The rest of the states lies in shells that aren't named, such as most elements' outer s, or in no orbital, as between the atoms."], "caution": "Some of these results are doubtful; see the notes after them.", "structure": {"cell": {"a": 7.581, "b": 10.286, "c": 4.641, "beta": 120.52}, "sites": [["C", "4a", 0, 0.1447, 0], ["H", "4a", 0.0262, 0.2005, 0.2178], ["H", "4a", 0.117, 0.1689, 0.9386], ["H", "4a", 0.1552, 0.4081, 0.5853], ["H", "4a", 0.3495, 0.3317, 0.2885], ["H", "4a", 0.5083, 0.4588, 0.5549], ["S", "4a", 0.4811, 0.0219, 0.9419]], "relaxed_in": "r²SCAN+rVV10", "starting_structure": "a calculated one from the Alexandria database"}, "values": {"filled_shells": {"C 2p": {"electrons_per_atom": 3.6, "centre_eV": -5.2, "lower_mark_eV": -5.7, "upper_mark_eV": -4.8}, "H 1s": {"electrons_per_atom": 0.6, "centre_eV": -5.32, "lower_mark_eV": -6.5, "upper_mark_eV": -4.7}, "S 3p": {"electrons_per_atom": 4.3, "centre_eV": -4.1, "lower_mark_eV": -7.4, "upper_mark_eV": -1.6}}, "states_at_the_fermi_level_per_eV_per_atom": 0.032, "mean_states_per_eV_per_atom_in_ranges_from_the_fermi_level": {"−1.5 to 0 eV": 0.023, "−0.3 to 0 eV": 0.0, "0 to 0.3 eV": 0.0, "0 to 1.5 eV": 0.02}, "shares_at_the_fermi_level_percent": {"S 3p": 85, "the rest": 15}, "states_at_the_fermi_level_per_eV_per_atom_of_its_element": {"C 2p": 0.001, "H 1s": 0.0, "S 3p": 0.19}}, "ground_state": {"method": "r²SCAN+rVV10", "program": "our DFT code", "energy_above_hull_meV_per_atom": 53, "magnetic_order": "none"}, "notes_on_the_results": {"notes": ["Averaged over about 0.1 eV, the curve that gives the ranges' means has 0.000 at its own Fermi level, so the figures at the Fermi level depend much on how the states are smeared and sampled.", "Within 1.5 eV of the Fermi level the density of states, per eV and atom and averaged over about 0.1 eV, is highest (0.12) at the lower end of that range. Unaveraged, it is under 0.002, as in a gap or a very light band, from about −0.38 to +0.38 eV.", "The remaining notes are on the crystal's structure and ground state.", "The ground state's bands, in r²SCAN+rVV10, touch or overlap only slightly, and that functional can close a real gap."]}, "run_times": {"this_property": ["Our DFT code, r²SCAN+rVV10 single point with density of states (14 atoms, 441 k-points, 2,448-point k-mesh for the density of states): 42 s on 16 vCPUs (Intel Xeon)."]}}